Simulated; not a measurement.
{"formula": "AlSb", "space_group": "P6_3mc", "property": "Seebeck coefficient against doping and temperature", "of": {"carriers": "holes"}, "method": {"name": "Boltzmann equation at a constant relaxation time, on HSE06's bands with spin–orbit coupling, as our own script fitted them to its levels and r²SCAN's", "program": "The DFT code and BoltzTraP2 26.3.1", "known_error": "In our only tests with gaps over 1 eV in r²SCAN, on three oxides and TiCoSb, whose gaps reach 2.2 eV, it fell short of all 14 measured coefficients, typically by a third."}, "notes": ["BoltzTraP2 interpolated the bands from 321 k-points that symmetry leaves distinct, and misses further points near the edges by about 1 meV.", "Each mass is that of one parabolic band with as many holes and the same conductivity or Seebeck coefficient.", "The values without an axis are for grains of all orientations side by side.", "While one sign of carrier conducts, the coefficient depends on how the relaxation time changes with energy, and not on its length. The second set of values has scattering in proportion to the density of states, which in doped crystals missed measurements by more, nearly always falling short, and sometimes had the wrong sign.", "Doping only moves the Fermi level in the static crystal's bands, which is crude at 10²¹ per cm³. Phonon drag and polarons are left out, and whether the crystal can be so doped or so heated isn't calculated.", "The remaining notes are on the crystal's structure and ground state.", "The gap in r²SCAN+rVV10 is typically 20 to 30% too narrow, by our tests.", "With spin–orbit coupling a gap in r²SCAN+rVV10 is usually too narrow, so it needn't be nearer the real one than the gap without."], "caution": "Some of these results are doubtful; see the notes after them.", "values": {"net_doping_per_cm3": [1e+18, 1e+19, 1e+20, 1e+21], "seebeck_coefficient_microvolt_per_K": {"300 K": [350, 177, 83, null], "600 K": [486, 296, 146, null], "900 K": [563, 369, 194, null]}, "seebeck_coefficient_with_scattering_by_density_of_states_microvolt_per_K": {"300 K": [270, 99, 38, null], "600 K": [386, 199, 78, null], "900 K": [463, 271, 117, null]}, "seebeck_coefficient_by_axis_microvolt_per_K": {"a": {"300 K": [342, 168, 76, null], "600 K": [473, 284, 138, null], "900 K": [552, 358, 188, null]}, "c": {"300 K": [395, 220, 100, null], "600 K": [532, 338, 164, null], "900 K": [593, 397, 208, null]}}, "conductivity_over_relaxation_time_1e18_per_ohm_m_s": {"300 K": [0.079, 0.7, 5.3, null], "600 K": [0.061, 0.59, 5.3, null], "900 K": [0.055, 0.55, 5.1, null]}, "conductivity_over_relaxation_time_by_axis_1e18_per_ohm_m_s": {"a": {"300 K": [0.1, 0.87, 5.7, null], "600 K": [0.072, 0.69, 5.6, null], "900 K": [0.061, 0.6, 5.4, null]}, "c": {"300 K": [0.036, 0.36, 4.5, null], "600 K": [0.041, 0.41, 4.6, null], "900 K": [0.044, 0.44, 4.6, null]}}, "undoped_seebeck_coefficient_microvolt_per_K": {"900 K": -310}, "undoped_seebeck_coefficient_with_scattering_by_density_of_states_microvolt_per_K": {"900 K": 530}, "undoped_seebeck_coefficient_by_axis_microvolt_per_K": {"a": {"900 K": -340}, "c": {"900 K": -215}}, "undoped_conductivity_over_relaxation_time_1e18_per_ohm_m_s": {"900 K": 0.0018}, "undoped_conductivity_over_relaxation_time_by_axis_1e18_per_ohm_m_s": {"a": {"900 K": 0.002}, "c": {"900 K": 0.0013}}, "undoped_carriers_of_each_sign_per_cm3": {"900 K": 1.2e+16}, "fermi_level_below_the_valence_band_top_eV": {"300 K": [-0.04, 0.03, 0.16, null], "600 K": [-0.15, -0.03, 0.14, null], "900 K": [-0.29, -0.11, 0.11, null]}, "conductivity_mass_in_electron_masses": {"300 K": [0.36, 0.4, 0.53, null], "600 K": [0.46, 0.47, 0.53, null], "900 K": [0.51, 0.52, 0.55, null]}, "seebeck_mass_in_electron_masses": {"300 K": [0.33, 0.36, 0.62, null], "600 K": [0.47, 0.5, 0.63, null], "900 K": [0.57, 0.59, 0.65, null]}, "highest_power_factor_over_relaxation_time_1e10_W_per_m_K2_s": {"300 K": 3.8, "600 K": 12, "900 K": 23}, "doping_at_that_power_factor_per_cm3": {"300 K": 1e+20, "600 K": 2e+20, "900 K": 3e+20}, "seebeck_coefficient_at_that_power_factor_microvolt_per_K": {"300 K": 70, "600 K": 109, "900 K": 124}, "with_a_coefficient_of_at_least_100_microvolt_per_K": {"highest_power_factor_over_relaxation_time_1e10_W_per_m_K2_s": {"300 K": 3.1}, "doping_at_that_power_factor_per_cm3": {"300 K": 6e+19}, "seebeck_coefficient_at_that_power_factor_microvolt_per_K": {"300 K": 100}}, "gap_of_these_bands_eV": 1.42}, "structure": {"cell": {"a": 4.339, "c": 7.156}, "sites": [["Al", "2b", "1/3", "2/3", 0], ["Sb", "2b", "1/3", "2/3", 0.3736]], "relaxed_in": "r²SCAN+rVV10", "starting_structure": "a calculated one from the Materials Project"}, "ground_state": {"method": "r²SCAN+rVV10", "program": "dft", "energy_above_hull_meV_per_atom": 7, "magnetic_order": "none"}, "notes_on_the_results": {"notes": ["The bands are r²SCAN's, corrected by a fit to HSE06's own levels at 58 k-points. Near the edges the fit misses a point that is left out of it by about 2 meV, on average.", "The bands have a gap of 1.42 eV, against a gap of 1.21 eV in r²SCAN with spin–orbit coupling.", "Within 0.3 eV of their top, the valence bands have maxima at Γ (one valley) and at Γ (one valley, 0.12 eV lower).", "The undoped values hang on the gap, and the coefficient above all on the assumption that electrons and holes have the same relaxation time. At 900 K the two sets disagree even in its sign, so the bands alone don't settle it. At 900 K they hold only for a perfect crystal, since a real one's defects can outnumber so few carriers. At 300 and 600 K the gap is too wide for the sums to give them.", "A null Seebeck coefficient at one doping is where the Fermi level would lie over 0.5 eV beyond the gap, which wasn't calculated.", "The highest power factor is sought among the dopings of 10¹⁷ to 10²¹ per cm³ that give the coefficient the carriers' own sign, and leave the Fermi level within 0.5 eV of the gap. At 300 K its coefficient is under 100 μV/K in size, so the carriers' own conduction of heat would leave a poor thermoelectric.", "The remaining notes are on the crystal's structure and ground state.", "The crystal lies 7 meV per atom above another structure of this formula, a measured one (COD 9008832) in space group F-43m."]}, "run_times": {"this_property": ["r²SCAN single point, 2 runs (4 atoms): 5 s (108 k-points) and 6 s (486 k-points) on 4 vCPUs (AMD EPYC).", "r²SCAN single point with band energies, 2 runs (4 atoms, 108 k-points): 5 s (bands at 23 k-points) and 8 s (bands at 64 k-points) on 4 vCPUs (AMD EPYC).", "r²SCAN+SOC single point with band energies, 3 runs (4 atoms, 108 k-points): from 9 s (bands at 10 k-points) to 14 s (bands at 48 k-points) on 4 vCPUs (AMD EPYC), summing to 34 s.", "r²SCAN+SOC single point with band energies, 2 runs (4 atoms, 108 k-points): 12 s (bands at 149 k-points) and 15 s (bands at 216 k-points) on 16 vCPUs (AMD EPYC).", "Gaussian-process model of a hybrid's correction to the bands, 3 runs: 1 s each on 4 vCPUs (AMD EPYC), summing to 3 s.", "HSE06+SOC single point with band energies, 2 runs (4 atoms, 75 k-points, light settings): 81 s (bands at 28 k-points) and 86 s (bands at 20 k-points) on 16 vCPUs (AMD EPYC).", "BoltzTraP2, band interpolation and Boltzmann transport (4 atoms, 12 bands, 321 irreducible k-points): 37 s on 4 vCPUs (AMD EPYC).", "BoltzTraP2, band interpolation and search for valleys (4 atoms, 12 bands, 321 irreducible k-points): 29 s on 4 vCPUs (AMD EPYC).", "Together these used 60 vCPU-minutes."]}}